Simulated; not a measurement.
{"formula": "HfPdAu", "space_group": "I4mm", "property": "electric field gradients and quadrupole couplings", "method": {"name": "r²SCAN", "program": "our DFT code", "known_error": "These runs use's own PAW data, which differ from the ground state's."}, "notes": ["The gradients are for atoms at rest. Vzz is the tensor's principal value of largest size. A coupling is the size of eQVzz/h, for the isotope's tabulated quadrupole moment Q (Stone, IAEA, INDC(NDS)-0833, 2021).", "Spin–orbit coupling is left out, which can move the gradients at and beside Hf and Au. In our tests it moved some heavy elements' by next to nothing, and Bi's in Bi₂Se₃ by over half."], "caution": "Some of these results are doubtful; see the notes after them.", "structure": {"cell": {"a": 3.486, "c": 8.656}, "sites": [["Hf", "2a", 0, 0, 0], ["Pd", "2a", 0, 0, 0.3412], ["Au", "2a", 0, 0, 0.668]], "relaxed_in": "r²SCAN", "starting_structure": "a calculated one from the Open Quantum Materials Database"}, "values": {"sites": {"Hf": {"Vzz_1e21_V_per_m2": -0.32, "asymmetry": 0.0, "isotope": "177Hf", "quadrupole_coupling_size_MHz": 25.8, "highest_NQR_line_MHz": 5.53}, "Pd": {"Vzz_1e21_V_per_m2": -5.84, "asymmetry": 0.0, "isotope": "105Pd", "quadrupole_coupling_size_MHz": 93.1, "highest_NQR_line_MHz": 27.9}, "Au": {"Vzz_1e21_V_per_m2": -18.6, "asymmetry": 0.0, "Vzz_axis": "along c (along its bonds to Hf and Pd)", "isotope": "197Au", "quadrupole_coupling_size_MHz": 246, "highest_NQR_line_MHz": 123}}}, "ground_state": {"method": "r²SCAN", "program": "our DFT code", "energy_above_hull_meV_per_atom": 0, "magnetic_order": "none"}, "notes_on_the_results": {"notes": ["By Löwdin's projections in our DFT code, Au's d orbitals hold 9.53 electrons, and dxy + dx²−y² − (dxz + dyz)/2 − dz² is +0.04, with z along the axis of Vzz. These counts move charge from anions to cations, so they compare only between sites with like neighbours, and to about 0.03 electron. A positive imbalance makes Vzz more positive, but uneven p orbitals, which aren't counted, often outweigh it.", "The gradient at Pd is what is left of large parts that cancel. In our repeats of gradients over 0.3 × 10²¹ V/m² that passed our other checks, our DFT code's and VASP's sizes differed by over a quarter at 3 of 36 sites of Pd.", "The gradient at Au is less sure than the known error says. Those of linear gold(I) were 11 to 38% too small, and those of square-planar gold(III) up to 1.9 mm/s off, most of all where the measured one is near zero.", "At Hf and Pd, a coarser mesh of k-points may change the gradient by up to a quarter, or by 0.04 × 10²¹ V/m² where it is small."]}, "run_times": {"this_property": ["Our DFT code, r²SCAN single point with electric field gradients (3 atoms, 19,773 k-points): 83 s on 4 vCPUs (Intel Xeon).", "Our DFT code, r²SCAN single point with electric field gradients on a coarser k-mesh as a check (3 atoms, 7,776 k-points): 61 s on 4 vCPUs (Intel Xeon).", "Our DFT code, r²SCAN single point (3 atoms, 4,000 k-points): 32 s on 4 vCPUs (AMD EPYC).", "Together these used 12 vCPU-minutes."]}}